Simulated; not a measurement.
{"formula": "Mg2Ni2Sn", "space_group": "C2/c", "property": "orbital make-up of the electronic states", "method": {"name": "r²SCAN, with Löwdin's projections of the states", "program": "our DFT code", "known_error": "In our tests on 61 crystals, our DFT code and VASP agreed within 0.05 eV on a centre and 1 point on a share nine times in ten, but another choice of orbitals often changes a share by 10 to 60% of itself, and typically moves a centre by 0.1 eV, or by 0.3 for an early metal's d and 0.7 for a metal's p."}, "notes": ["Our DFT code projects the states on free atoms' orbitals, made orthogonal by Löwdin's method, and our own script averages over energy, so counts and shares are approximate.", "A shell's centre is the mean energy of the middle 80% of its filled states, over all its element's atoms, and its marks are the means around their 10% and 90% points. Its count includes its share of the bonds, so a formally empty shell has one too.", "Energies are from the Fermi level, and states are counted down to −12 eV, or −17 for Sn 5s and Sn 5p. A shell may have gaps between its marks, so its centre is a mean and needn't be a level. Weight in a distant band can pull a mark far out, and the centre too.", "Densities of states are of both spins, and are converged to about 5%, except beside narrow peaks and in dips. Those at the Fermi level are averaged over about 0.1 eV, so beside a steep edge they take in its tail.", "The rest of the states lies in shells that aren't named, such as most elements' outer s, or in no orbital, as between the atoms. Most metals' empty p shells aren't projected on, so their neighbours' counts and shares take in part of that weight.", "These states are calculated without spin–orbit coupling, which would split Sn 5p."], "values": {"filled_shells": {"Ni 3d": {"electrons_per_atom": 9.1, "centre_eV": -1.76, "lower_mark_eV": -2.9, "upper_mark_eV": -0.9}, "Sn 5s": {"electrons_per_atom": 1.6, "centre_eV": -8.19, "lower_mark_eV": -9.7, "upper_mark_eV": -3.0}, "Sn 5p": {"electrons_per_atom": 3.7, "centre_eV": -3.66, "lower_mark_eV": -5.7, "upper_mark_eV": -0.9}}, "states_at_the_fermi_level_per_eV_per_atom": 0.49, "mean_states_per_eV_per_atom_in_ranges_from_the_fermi_level": {"−1.5 to 0 eV": 1.09, "−0.3 to 0 eV": 0.45, "0 to 0.3 eV": 0.41, "0 to 1.5 eV": 0.36}, "shares_at_the_fermi_level_percent": {"Ni 3d": 48, "Sn 5p": 21, "Sn 5s": 2, "the rest": 29}, "states_at_the_fermi_level_per_eV_per_atom_of_its_element": {"Ni 3d": 0.58, "Sn 5s": 0.053, "Sn 5p": 0.51}}, "structure": {"cell": {"a": 9.143, "b": 5.072, "c": 7.385, "beta": 104.09}, "sites": [["Mg", "8f", 0.1566, 0.1479, 0.152], ["Ni", "8f", 0.135, 0.3532, 0.4958], ["Sn", "4e", 0, 0.6702, 0.25]], "relaxed_in": "r²SCAN", "starting_structure": "a calculated one from the Alexandria database"}, "ground_state": {"method": "r²SCAN", "program": "our DFT code", "energy_above_hull_meV_per_atom": 59, "magnetic_order": "none"}, "notes_on_the_results": {"notes": ["Within 1.5 eV of the Fermi level the density of states, per eV and atom and averaged over about 0.1 eV, is highest (2.40) at −1.45 eV. It stays above half of that from −2.53 to −0.83 eV, which reaches beyond those 1.5 eV. Within 1.5 eV of the Fermi level it is lowest (0.27) at +1.45 eV.", "The remaining notes are on the crystal's structure and ground state.", "Another structure of this formula, one from Alexandria in space group Immm, lies 6 meV per atom below the crystal."]}, "run_times": {"this_property": ["Our DFT code, r²SCAN single point with density of states (10 atoms, 320 k-points, 2,025-point k-mesh for the density of states): 39 s on 16 vCPUs (AMD EPYC)."]}}